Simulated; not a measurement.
{"formula": "SiC", "crystal": "3C-SiC", "space_group": "F-43m", "property": "how much a point defect lowers the lattice thermal conductivity", "of": {"defect": "Te on C's site", "site": "4c (0.25, 0.25, 0.25)", "charge": 2, "unpaired_electrons": 0, "guest's_distance_from_that_site_in_r²SCAN_Å": 0.0, "masses_amu": {"Te": 127.6, "C": 12.0}, "1e20_per_cm3_as_percent_of_the_atoms": 0.1}, "series": ["Defects on C's site in 3C-SiC, at a charge of +2, as scatterers of heat", "Te on C's site in 3C-SiC, at each charge, as a scatterer of heat", "Te on C's site in different crystals, at a charge of +2, as a scatterer of heat"], "method": {"programs": "VASP 6.6.1 for the forces, phono3py 4.13 for three-phonon scattering and the Boltzmann equation, FourPhonon 1.3 for four-phonon scattering, and our own scripts for the sum over the three lowest branches, isotope scattering (by Tamura's formula), relaxations, force constants and T-matrix", "steps": ["The defect's spin and starting structure were taken from a separate search of ours in VASP, among several structures. By that search's energies in r²SCAN, set against HSE06's band edges, this is its stable charge for Fermi levels from 0 to 1.94 eV above the valence-band top, in a gap of 2.23 eV.", "It was relaxed in r²SCAN in supercells of 64 and 216 sites, and from r²SCAN's structure in HSE06 and in PBEsol in 64, each at that method's own lattice constants, in a uniform background charge. Since one k-point can distort a defect in the small supercell, r²SCAN relaxed it there with 4 symmetric ones, and the force that one alone then leaves was taken out of the other two methods' relaxations. Its distances and stretching constants are given for the large supercell in r²SCAN, and for the small one in the other two.", "In each of those, force constants were calculated for the guest and its first neighbours, and for any far-moved or spin-bearing atoms and their neighbours, by moves of ±0.02 Å, with symmetry used for equivalent atoms. HSE06 and PBEsol take the change from the small supercell to the large one from r²SCAN. Further out, to about 8 Å, the change in the force constants comes from the defect's strain and the pure crystal's third-order constants.", "Each phonon's rate of scattering is the T-matrix's, which holds to all orders for one defect in an endless crystal (after Mingo and others, 2010). It's averaged over the defect's orientations, multiplied by the concentration, and added to the phonon's other rates. A rate that is given for a frequency is a weighted mean over the phonons within about 12% of it, each scaled to it as the fourth power (or within about 20% and as the square, for the pure crystal's). So near a sharp resonance it can be far from the rate at that very frequency. Mass and bonds interfere, so their separate parts don't add up to the whole. A resonance here is a frequency at which one scattering channel's phase shift rises through an odd multiple of π/2, where that channel scatters as strongly as it can. It may be sharp or very broad, and is counted only if the shift goes on by at least 0.1π before it falls back. The shifts are found with the crystal's spectrum smoothed over about 0.2% of its highest frequency, so a resonance that needs a sharper feature of that spectrum, such as a flat band's edge, isn't counted. In 200 tests on coarser grids of frequencies and wavevectors, 96% gave the same result within 3%. In the others the lowest resonance moved by up to 60%, or was found on only one grid.", "The pure crystal was relaxed in each method, at 0 K and with no thermal expansion. HSE06's was relaxed in r²SCAN with the hybrid's change in the forces and stress added, as found in a supercell of 64 atoms.", "Its harmonic force constants come from moving each atom by ±0.02 Å, in r²SCAN in a supercell of 216 atoms. HSE06's and PBEsol's are those, plus the method's own difference from r²SCAN in 64 atoms. Each supercell has one k-point, away from Γ, and a cutoff of 420 eV. The dipoles' long-range part has VASP's Born charges in PBEsol, and the electronic permittivity in r²SCAN from our DFT code. It's multiplied by 1.02 in HSE06 and 0.92 in PBEsol, as fitted to their distant force constants.", "Its third- and fourth-order constants were fitted to the forces in small, randomly shaken supercells, in r²SCAN and in PBEsol. HSE06 has no fit of its own. It takes r²SCAN's, with the third order multiplied by 1.02, the ratio of the two methods' cubic forces in one shaken supercell.", "The conductivity is the lattice's alone, with three-phonon, four-phonon and natural isotope scattering, and is a mean over directions unless one is named. Relaxation times were summed over a mesh of 29,791 wavevectors, except in the three lowest branches, which our own script summed over 6,000 distinct ones that crowd towards Γ. There the three- and four-phonon rates are interpolated, with the three-phonon ones near Γ calculated on meshes two and four times as fine. For longer waves than were calculated, both are taken to fall as the square of the frequency. What the full solution of the Boltzmann equation adds to the relaxation times' result was taken from a mesh of 9,261 wavevectors, and the tunnelling between branches was added."], "known_error": "This method missed our pass mark against measurements at 300 K. For 11 impurities that give few free carriers, r²SCAN's added thermal resistivity is typically off by a factor of 1.6, either way, where the mark was 1.5. The worst three are off by 2.5 to 3, and the conductivity itself typically by 22%. Of 21 pairs of their samples that differ clearly, 15 are in the right order. A twelfth impurity gave no result. It's much worse for dopants that give free carriers. For five in Si, 3C-SiC and GaN, the measured added resistivity is typically four times r²SCAN's, and can be far more, probably because the carriers' own scattering is left out. So these values aren't those of a crystal with that many free carriers. The change in the force constants is cut off beyond the nearest atoms, in every method alike. Against r²SCAN's own forces for a frozen sound wave, on ten dopants, that put the bonds' part of the scattering off by about 10% in the middle of the acoustic band, and by a typical factor of 1.5 (2.7 at worst) at the lowest frequencies tested, either way. Against published calculations of 12 defects, r²SCAN's added resistivity is within 40% for nine. For three shallow dopants it's about two to four times smaller than theirs, which we haven't explained."}, "results": {"r²SCAN": {"mean_conductivity_at_300_K_without_free_carriers_W_per_m_K": {"pure": 477, "1e17 per cm³": 471, "1e18 per cm³": 440, "1e19 per cm³": 338, "1e20 per cm³": 156, "1e21 per cm³": 40.3}, "defects_per_cm3_that_lower_it_by": {"a tenth": 1.5e+18, "half": 3.6e+19}, "with_1e20_defects_per_cm3": {"fall_at_300_K_percent": 67, "added_thermal_resistivity_at_300_K_m_K_per_kW": 4.3, "conductivity_at_300_K_with_part_of_the_scattering_W_per_m_K": {"the change of mass alone": 168, "the change of the bonds alone": 293}, "other_conductivities_W_per_m_K": {"at 200 K": {"pure": 921, "with_defects": 198}, "at 400 K": {"pure": 317, "with_defects": 130}, "at 600 K": {"pure": 190, "with_defects": 98.2}, "with boundaries that limit free paths to 20 nm, at 300 K": {"pure": 37.9, "with_defects": 28.3}, "with boundaries that limit free paths to 100 nm, at 300 K": {"pure": 115, "with_defects": 58.7}, "with boundaries that limit free paths to 1000 nm, at 300 K": {"pure": 282, "with_defects": 90.2}}, "below_which_half_of_the_heat_is_carried_by_relaxation_times_at_300_K": {"frequency_THz": {"pure": 5.7}, "free_path_nm": {"pure": 470}}, "mean_scattering_rates_of_phonons_at_300_K_per_ns": {"2 THz": {"by_the_defects": 1.9, "by_their_mass_alone": 1.5, "by_their_bonds_alone": 0.073, "in_the_pure_crystal": 1.9}, "3 THz": {"by_the_defects": 24, "by_their_mass_alone": 13, "by_their_bonds_alone": 0.43, "in_the_pure_crystal": 9.2}, "4 THz": {"by_the_defects": 620, "by_their_mass_alone": 110, "by_their_bonds_alone": 1.7, "in_the_pure_crystal": 8.1}, "6 THz": {"by_the_defects": 90, "by_their_mass_alone": 270, "by_their_bonds_alone": 15, "in_the_pure_crystal": 25}, "8 THz": {"by_the_defects": 110, "by_their_mass_alone": 79, "by_their_bonds_alone": 160, "in_the_pure_crystal": 28}, "12 THz": {"by_the_defects": 120, "by_their_mass_alone": 75, "by_their_bonds_alone": 90, "in_the_pure_crystal": 100}}}, "lowest_resonance": {"frequency_THz": 4.2}, "the_guest's_neighbours": [{"to": "4 Si", "distance_Å": 2.34, "stretching_constant_eV_per_Å2": 14.7}], "C's_neighbours_in_the_pure_crystal": [{"to": "4 Si", "distance_Å": 1.89, "stretching_constant_eV_per_Å2": 10.0}], "principal_stiffnesses_against_moving_that_atom_alone_eV_per_Å2": {"Te": [26.2, 26.2, 26.2], "C in the pure crystal": [25.4, 25.4, 25.4]}}, "HSE06": {"mean_conductivity_at_300_K_without_free_carriers_W_per_m_K": {"pure": 517, "1e17 per cm³": 511, "1e18 per cm³": 475, "1e19 per cm³": 359, "1e20 per cm³": 160, "1e21 per cm³": 41.0}, "defects_per_cm3_that_lower_it_by": {"a tenth": 1.4e+18, "half": 3.3e+19}, "with_1e20_defects_per_cm3": {"fall_at_300_K_percent": 69, "added_thermal_resistivity_at_300_K_m_K_per_kW": 4.3, "conductivity_at_300_K_with_part_of_the_scattering_W_per_m_K": {"the change of mass alone": 174, "the change of the bonds alone": 304}, "other_conductivities_W_per_m_K": {"at 200 K": {"pure": 986, "with_defects": 201}, "at 400 K": {"pure": 344, "with_defects": 135}, "at 600 K": {"pure": 207, "with_defects": 103}, "with boundaries that limit free paths to 20 nm, at 300 K": {"pure": 39.1, "with_defects": 29.0}, "with boundaries that limit free paths to 100 nm, at 300 K": {"pure": 121, "with_defects": 60.6}, "with boundaries that limit free paths to 1000 nm, at 300 K": {"pure": 305, "with_defects": 93.5}}, "below_which_half_of_the_heat_is_carried_by_relaxation_times_at_300_K": {"frequency_THz": {"pure": 5.8}, "free_path_nm": {"pure": 510}}, "mean_scattering_rates_of_phonons_at_300_K_per_ns": {"2 THz": {"by_the_defects": 1.9, "by_their_mass_alone": 1.5, "by_their_bonds_alone": 0.082, "in_the_pure_crystal": 1.9}, "3 THz": {"by_the_defects": 27, "by_their_mass_alone": 13, "by_their_bonds_alone": 0.48, "in_the_pure_crystal": 8.5}, "4 THz": {"by_the_defects": 690, "by_their_mass_alone": 110, "by_their_bonds_alone": 1.9, "in_the_pure_crystal": 7.4}, "6 THz": {"by_the_defects": 86, "by_their_mass_alone": 270, "by_their_bonds_alone": 18, "in_the_pure_crystal": 22}, "8 THz": {"by_the_defects": 120, "by_their_mass_alone": 80, "by_their_bonds_alone": 180, "in_the_pure_crystal": 28}, "12 THz": {"by_the_defects": 120, "by_their_mass_alone": 73, "by_their_bonds_alone": 92, "in_the_pure_crystal": 91}}}, "lowest_resonance": {"frequency_THz": 4.1}, "the_guest's_neighbours": [{"to": "4 Si", "distance_Å": 2.32, "stretching_constant_eV_per_Å2": 16.0}], "C's_neighbours_in_the_pure_crystal": [{"to": "4 Si", "distance_Å": 1.88, "stretching_constant_eV_per_Å2": 10.5}], "principal_stiffnesses_against_moving_that_atom_alone_eV_per_Å2": {"Te": [26.3, 26.3, 26.3], "C in the pure crystal": [26.1, 26.1, 26.1]}}, "PBEsol": {"mean_conductivity_at_300_K_without_free_carriers_W_per_m_K": {"pure": 463, "1e17 per cm³": 457, "1e18 per cm³": 426, "1e19 per cm³": 325, "1e20 per cm³": 148, "1e21 per cm³": 38.3}, "defects_per_cm3_that_lower_it_by": {"a tenth": 1.4e+18, "half": 3.5e+19}, "with_1e20_defects_per_cm3": {"fall_at_300_K_percent": 68, "added_thermal_resistivity_at_300_K_m_K_per_kW": 4.6, "conductivity_at_300_K_with_part_of_the_scattering_W_per_m_K": {"the change of mass alone": 159, "the change of the bonds alone": 272}, "other_conductivities_W_per_m_K": {"at 200 K": {"pure": 892, "with_defects": 188}, "at 400 K": {"pure": 306, "with_defects": 122}, "at 600 K": {"pure": 182, "with_defects": 92.2}, "with boundaries that limit free paths to 20 nm, at 300 K": {"pure": 37.5, "with_defects": 27.9}, "with boundaries that limit free paths to 100 nm, at 300 K": {"pure": 113, "with_defects": 58.1}, "with boundaries that limit free paths to 1000 nm, at 300 K": {"pure": 279, "with_defects": 89.0}}, "below_which_half_of_the_heat_is_carried_by_relaxation_times_at_300_K": {"frequency_THz": {"pure": 5.5}, "free_path_nm": {"pure": 510}}, "mean_scattering_rates_of_phonons_at_300_K_per_ns": {"2 THz": {"by_the_defects": 2.5, "by_their_mass_alone": 1.8, "by_their_bonds_alone": 0.097, "in_the_pure_crystal": 2.6}, "3 THz": {"by_the_defects": 47, "by_their_mass_alone": 17, "by_their_bonds_alone": 0.58, "in_the_pure_crystal": 8.7}, "4 THz": {"by_the_defects": 690, "by_their_mass_alone": 170, "by_their_bonds_alone": 2.4, "in_the_pure_crystal": 7.2}, "6 THz": {"by_the_defects": 72, "by_their_mass_alone": 190, "by_their_bonds_alone": 33, "in_the_pure_crystal": 25}, "8 THz": {"by_the_defects": 130, "by_their_mass_alone": 73, "by_their_bonds_alone": 170, "in_the_pure_crystal": 32}, "12 THz": {"by_the_defects": 120, "by_their_mass_alone": 88, "by_their_bonds_alone": 75, "in_the_pure_crystal": 100}}}, "lowest_resonance": {"frequency_THz": 3.8}, "the_guest's_neighbours": [{"to": "4 Si", "distance_Å": 2.34, "stretching_constant_eV_per_Å2": 14.8}], "C's_neighbours_in_the_pure_crystal": [{"to": "4 Si", "distance_Å": 1.89, "stretching_constant_eV_per_Å2": 10.1}], "principal_stiffnesses_against_moving_that_atom_alone_eV_per_Å2": {"Te": [24.0, 24.0, 24.0], "C in the pure crystal": [24.3, 24.3, 24.3]}}}, "agreement": "At 300 K, 1e20 of these defects per cm³ lower the mean conductivity by 67% in r²SCAN, 69% in HSE06 and 68% in PBEsol. So the methods agree closely on the added resistivity, whose largest value is 1.07 times the smallest. Beside that of the C that it replaces, the guest's mean stiffness is 3% higher in r²SCAN, 1% higher in HSE06 and 1% lower in PBEsol. In every method the change of mass alone scatters more than that of the bonds. The lowest resonance is at 4.2 THz in r²SCAN, 4.1 THz in HSE06 and 3.8 THz in PBEsol.", "structure": {"host": {"cell_in_Å": {"r²SCAN": {"a": 4.354}, "HSE06": {"a": 4.344}, "PBEsol": {"a": 4.358}}, "sites_in_r²SCAN": [["Si", "4a", 0.0, 0.0, 0.0], ["C", "4c", 0.25, 0.25, 0.25]], "starting_structure": "a measured one from the Crystallography Open Database"}, "the_guest's_place_in_r²SCAN_as_fractions_of_the_cell": [0.25, 0.25, 0.25], "nearby_atoms_in_r²SCAN_in_Å_from_the_guest_with_x_along_a_and_y_in_the_plane_of_a_and_b": [["Te", 0.0, 0.0, 0.0], ["Si", -1.35, -1.35, -1.35], ["Si", 1.35, 1.35, -1.35], ["Si", 1.35, -1.35, 1.35], ["Si", -1.35, 1.35, 1.35], ["C", 2.24, 2.24, 0.0], ["C", 0.0, 2.24, -2.24], ["C", 2.24, 0.0, -2.24], ["C", -2.24, -2.24, 0.0], ["C", -2.24, 0.0, -2.24], ["C", 2.24, 0.0, 2.24], ["C", 0.0, -2.24, 2.24], ["C", 2.24, -2.24, 0.0], ["C", 0.0, -2.24, -2.24], ["C", -2.24, 2.24, 0.0], ["C", -2.24, 0.0, 2.24], ["C", 0.0, 2.24, 2.24]]}, "notes": {"on all the methods": ["These values are for this defect alone, spread at random, with no clusters or precipitates. The higher concentrations may be far more than the crystal can dissolve.", "A charged defect comes with free carriers or with other defects that balance its charge, and their own scattering is left out, as is any heat that carriers conduct. For a shallow dopant, the free carriers can scatter more than the dopant does.", "The charge's pull on the ions is included only within the supercell. In 16 tests in r²SCAN, carrying it on to 11 Å by Coulomb's law typically raised the added resistivity by about 10% (from −4 to +21%), so it's probably a little low here, unless other charges screen that pull. The rates at the lowest frequencies typically rose by half, and at most nearly threefold, while some others fell. In 56 more tests it moved the lowest resonance by over 10% in about a tenth, and at most by a factor of two.", "Spin–orbit coupling is left out.", "In r²SCAN, the added resistivity at 1e20 per cm³ changes by 7.3% without the finest mesh of wavevectors, by relaxation times.", "The pure crystal's own force constants and scattering rates were calculated once beforehand, in 93 core-hours, which the runs below leave out.", "VASP prints its BRMIX warning once in a charged cell's first, rough run, since that starts from neutral atoms' density. That one is harmless."]}, "run_times": ["r²SCAN relaxation in VASP, 2 runs (64 to 216 atoms): 314 to 476 s each on 32 vCPUs (AMD EPYC).", "r²SCAN relaxation in VASP (64 atoms): 33 s on 16 vCPUs (Intel Xeon).", "r²SCAN force constants in VASP (64 atoms): 324 s on 16 vCPUs (Intel Xeon).", "the change in the force constants, and the supercell's stability, 4 runs: 2 to 3 s each on 4 vCPUs (AMD EPYC).", "r²SCAN force constants in VASP, 3 runs (216 atoms): 583 to 1,029 s each on 32 vCPUs (AMD EPYC, Intel Xeon).", "the T-matrix, and the Boltzmann equation in phono3py, 3 runs: 360 to 722 s each on 16 vCPUs (AMD EPYC).", "the scattering's phase shifts, for any resonances, 3 runs: 70 to 91 s each on 16 vCPUs (AMD EPYC).", "HSE06 relaxation in VASP (64 atoms): 466 s on 16 vCPUs (AMD EPYC).", "HSE06 force constants in VASP (64 atoms): 927 s on 16 vCPUs (AMD EPYC).", "PBEsol relaxation in VASP (64 atoms): 61 s on 16 vCPUs (AMD EPYC).", "PBEsol force constants in VASP (64 atoms): 253 s on 16 vCPUs (AMD EPYC)."]}